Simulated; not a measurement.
{"property": "hyperfine couplings of a paramagnetic defect, as ESR and ENDOR would see them", "host": "α-quartz SiO₂", "formula": "SiO2", "defect": "Al on a site of Si next to As on a site of Si", "symbol": "Al_Si–As_Si", "charge": -1, "spin_S": "1/2", "method": "Every coupling is calculated by DFT, and not measured, in the plane-wave PAW program VASP 6.6.1 (a patched build), with the tensors as in Szász, Hornos, Marsman and Gali (Phys. Rev. B 88, 075202). Each is under its method's name: the screened hybrid HSE06; DD-PBE0, an unscreened hybrid with a share of 1/ε∞ = 0.417 of exact exchange (with ε∞ from r²SCAN in our DFT code); the meta-GGA r²SCAN; or the GGA PBEsol. With less exact exchange a trapped carrier tends to spread further. The cell has 144 sites, on r²SCAN's lattice from our DFT code, with the Γ point alone, a cutoff of 400 eV and the PAW files Al_GW, As_GW, O and Si_GW. The starting structure and the spin came from an earlier search over sites, shapes and spins, in r²SCAN and HSE06 in our DFT code. HSE06 relaxed it at that spin, aiming at forces under 0.05 eV/Å. Each method was then made self-consistent at that one structure and spin, from HSE06's orbitals. The contact term includes VASP's perturbative term for the core's polarisation at O, which VASP finds with a GGA's potential in every method. It leaves out the frozen core's polarisation at Al, As and Si. The calculation is scalar-relativistic, with no spin–orbit coupling, and so has no g shift and no orbital term. It has no vibrations either. Nuclear spins, moments and abundances are from EasySpin's table, after Stone (IAEA INDC(NDS)-0658 and 0650).", "lab_check": "For nuclei other than transition-metal guests' own, the method passed its check against 73 measured couplings of 45 centres: HSE06's median error in a coupling's size was 7%, with 65 within 30%. DD-PBE0's was 7%, r²SCAN's 10% and PBEsol's 19%. HSE06's median error in 16 measured quadrupole couplings' sizes was 8%, and 58 of 71 centres had the point group of their source's model. Signs weren't checked, and many of the measured values were read from abstracts or from others' tables. Another 8 measured centres have no finished calculation.", "known_error": "In tests in HSE06 on a few centres, the largest coupling of the atom with the most spin changed by up to 7% in a cell twice as large (5 centres, in SiC, AlN, Si₃N₄ and HfO₂), by up to 3% with a higher cutoff and finer grids (9 centres), and by under 1% when relaxed further (10). In the first two of those tests, weaker couplings changed by up to 11% and 6%. All of those were at the Γ point. For five more centres in smaller cells of InGaZnO₄, In₂O₃ and ZnO, three of them at a mean-value point, the higher cutoff and finer grids changed none by over 4%. In narrower gaps the spin reaches further, and the errors are larger: for Se⁺ in Si, in PBEsol, 512 sites on a mesh changed the nearest Si's coupling by about 20%, and a weaker one by over a factor of two. Each PAW file was tested on a few small radicals or free ions, against all-electron X2C in PySCF in the same functional, with the coupling's operator by our own code. Each isotope below has VASP's error in a for the worst test with s-like spin, and for the worst with pure p or d spin, whose a comes from polarisation alone, where there was such a test. Those errors are percentages of the all-electron HSE06 value, and a positive one lies on the side away from zero. With p or d spin, much of r²SCAN's and PBEsol's difference from HSE06 in a is this error in the core's treatment, so b and the atoms' spins compare the functionals more fairly. The field gradients weren't tested in that way. Quadrupole couplings of B, Zn, Ga, Ge and In may be somewhat off. Searching 61 defects again, with three times the random moves, found a lower state at 7 of their 183 stable charges (4%).", "definitions": "Couplings are for H = S·A·I, with the state's whole spin S, and include the sign of the isotope's magnetic moment. The isotropic part a is the contact term. The axial part b is half of the dipolar principal value of largest size, so an axial tensor has a + 2b along its axis and a − b across it. At g = 2, 28.0 MHz splits a line by 1 mT. Vzz is the electric field gradient's principal value of largest size, and η is |Vxx − Vyy|/|Vzz|. In the methods other than HSE06, b and Vzz are from the principal values whose axes lie nearest to HSE06's. An atom's spin is the net spin, in electrons, of all the space that is nearer to it than to any other atom, so a vacancy's is shared among its neighbours. The parts by angular momentum are those within its PAW sphere, which misses much of a diffuse orbital and can take in some of a neighbour's. Places are in Å from the defect's middle. They and the axes are in the Cartesian frame of the primitive cell below. A small v is a vacancy.", "notes": ["In the search this charge was never the lowest, at any Fermi level in the gap, so it would be seen only out of equilibrium, as after light or irradiation.", "The quadrupole coupling of Al may be somewhat too small, through its PAW file."], "structure_in_HSE06": {"in_words": "One Al lies on a 4-fold site of Si, with 4 O at 1.72 to 1.75 Å. One As lies on a 4-fold site of Si, with 4 O at 1.69 to 1.85 Å. Those two atoms are 3.15 Å apart.", "atoms_as_element_x_y_z_spin": ["Al 1.28 0.07 -0.91 0.00", "As -1.28 -0.07 0.91 0.41", "O 0.29 -0.46 0.43 0.06", "O 0.65 1.53 -1.54 0.00", "O 2.87 0.31 -0.28 0.00", "O 1.31 -1.13 -2.14 0.00", "O -1.80 -1.65 1.48 0.04", "O -2.13 -0.11 -0.72 0.22", "O -0.98 0.66 2.57 0.22"]}, "spin_on_all_atoms_by_element": {"HSE06": {"Al": 0.0, "As": 0.41, "O": 0.58, "Si": 0.01}, "DD-PBE0": {"Al": 0.0, "As": 0.42, "O": 0.57, "Si": 0.01}, "r²SCAN": {"Al": 0.0, "As": 0.4, "O": 0.59, "Si": 0.01}, "PBEsol": {"Al": 0.0, "As": 0.38, "O": 0.6, "Si": 0.02}}, "isotopes": {"⁷⁵As": {"I": "3/2", "γ/2π_MHz/T": 7.315, "Q_barn": 0.314, "natural_abundance_percent": 100.0, "tests_on_radicals": {"with s-like spin": {"all_electron_a_in_HSE06_MHz": 1127, "VASP's_error_percent": {"HSE06": 2, "r²SCAN": -3, "PBEsol": 3}}, "with pure p spin": {"all_electron_a_in_HSE06_MHz": -25.0, "VASP's_error_percent": {"HSE06": 43, "r²SCAN": 218, "PBEsol": -30}}, "VASP's_error_in_b_in_HSE06_percent": 1}}, "²⁷Al": {"I": "5/2", "γ/2π_MHz/T": 11.103, "Q_barn": 0.1466, "natural_abundance_percent": 100.0, "tests_on_radicals": {"with s-like spin": {"all_electron_a_in_HSE06_MHz": 640, "VASP's_error_percent": {"HSE06": -1, "r²SCAN": -5, "PBEsol": 0}}, "with pure p spin": {"all_electron_a_in_HSE06_MHz": -118, "VASP's_error_percent": {"HSE06": 4, "r²SCAN": 11, "PBEsol": -4}}, "VASP's_error_in_b_in_HSE06_percent": 0}}, "¹⁷O": {"I": "5/2", "γ/2π_MHz/T": -5.774, "Q_barn": -0.0256, "natural_abundance_percent": 0.038, "tests_on_radicals": {"with s-like spin": {"all_electron_a_in_HSE06_MHz": -275, "VASP's_error_percent": {"HSE06": 3, "r²SCAN": 15, "PBEsol": 6}}, "with pure p spin": {"all_electron_a_in_HSE06_MHz": -58.8, "VASP's_error_percent": {"HSE06": 5, "r²SCAN": 69, "PBEsol": 19}}, "VASP's_error_in_b_in_HSE06_percent": 2}}, "²⁹Si": {"I": "1/2", "γ/2π_MHz/T": -8.465, "natural_abundance_percent": 4.6832, "tests_on_radicals": {"with s-like spin": {"all_electron_a_in_HSE06_MHz": -416, "VASP's_error_percent": {"HSE06": 1, "r²SCAN": -5, "PBEsol": 2}}, "with pure p spin": {"all_electron_a_in_HSE06_MHz": -145, "VASP's_error_percent": {"HSE06": 3, "r²SCAN": -15, "PBEsol": 8}}, "VASP's_error_in_b_in_HSE06_percent": -1}}}, "about_the_shells": "No symmetry was imposed on the runs. The approximate point group has those of the crystal's operations that keep the nearby atoms within 0.07 Å (0.2 Å in a flexible network, if its bonds match), and the main spins and their couplings within 15%, in HSE06 or on a mesh if one was run. Spins and tensors are averaged over it, since the supercell and its k-point often have less symmetry than the defect. Where they split like nuclei by more than that, the group found is too low. A shell is the nuclei of one element that lie about as far from the defect's middle and whose principal values match within about 5% of the largest, by symmetry or by chance. Its values are their mean, and its place, neighbours and axis are those of one of them. Only the defect's own atoms, those with the most spin and the most strongly coupled are given, and none that lies nearly as close to the defect's image in the next cell. The values are for one frozen structure, whose spin can be gathered on fewer atoms than ESR finds. A real centre that hops or tunnels between like distortions shows their average, and one on another of the host's sites may differ.", "approximate_point_group": "C1", "shells": [{"nucleus": "⁷⁵As", "count": 1, "role": "the defect's own and the one with the most spin in HSE06", "place_Å": "-1.28 -0.07 0.90", "neighbours": "4 O at 1.69 to 1.85 Å", "spin_on_each_atom": {"HSE06": 0.407, "DD-PBE0": 0.419, "r²SCAN": 0.398, "PBEsol": 0.378}, "spin_in_its_sphere_in_HSE06": {"s": 0.165, "p": 0.1, "d": 0.012}, "isotropic_a_MHz": {"HSE06": 4055, "DD-PBE0": 4172, "r²SCAN": 3925, "PBEsol": 3824}, "axial_b_MHz": {"HSE06": 94.5, "DD-PBE0": 105, "r²SCAN": 89.4, "PBEsol": 75.2}, "principal_values_in_HSE06_MHz": [4244, 3980, 3941], "axis_of_b_in_HSE06": "-0.55 0.83 0.01", "quadrupole_coupling_eQVzz/h_MHz": {"HSE06": -120, "DD-PBE0": -131, "r²SCAN": -115, "PBEsol": -102}, "η_in_HSE06": 0.11}, {"nucleus": "²⁷Al", "count": 1, "role": "the defect's own", "place_Å": "1.28 0.07 -0.90", "from_the_nearest_atom_with_the_most_spin_Å": 3.15, "neighbours": "4 O at 1.72 to 1.75 Å", "spin_on_each_atom": {"HSE06": 0.001, "DD-PBE0": 0.0, "r²SCAN": 0.001, "PBEsol": 0.001}, "isotropic_a_MHz": {"HSE06": -1.73, "DD-PBE0": -2.02, "r²SCAN": -1.99, "PBEsol": -1.19}, "axial_b_MHz": {"HSE06": -0.29, "DD-PBE0": -0.27, "r²SCAN": -0.27, "PBEsol": -0.32}, "principal_values_in_HSE06_MHz": [-2.3, -1.68, -1.2], "quadrupole_coupling_eQVzz/h_MHz": {"HSE06": 3.51, "DD-PBE0": 3.54, "r²SCAN": 3.4, "PBEsol": 3.45}, "η_in_HSE06": 0.7}, {"nucleus": "¹⁷O", "count": 1, "place_Å": "-0.98 0.66 2.57", "from_the_nearest_atom_with_the_most_spin_Å": 1.85, "neighbours": "1 Si at 1.61 Å and 1 As at 1.85 Å", "spin_on_each_atom": {"HSE06": 0.217, "DD-PBE0": 0.219, "r²SCAN": 0.219, "PBEsol": 0.213}, "spin_in_its_sphere_in_HSE06": {"s": 0.017, "p": 0.178}, "isotropic_a_MHz": {"HSE06": -138, "DD-PBE0": -149, "r²SCAN": -147, "PBEsol": -125}, "core's_part_of_a_in_HSE06_MHz": 28.9, "axial_b_MHz": {"HSE06": -36.8, "DD-PBE0": -37.6, "r²SCAN": -37.3, "PBEsol": -34.5}, "principal_values_in_HSE06_MHz": [-212, -101, -101], "axis_of_b_in_HSE06": "0.36 -0.01 0.93", "quadrupole_coupling_eQVzz/h_MHz": {"HSE06": -5.61, "DD-PBE0": -5.78, "r²SCAN": -5.42, "PBEsol": -5.21}, "η_in_HSE06": 0.77}, {"nucleus": "¹⁷O", "count": 1, "place_Å": "-2.13 -0.11 -0.72", "from_the_nearest_atom_with_the_most_spin_Å": 1.84, "neighbours": "1 Si at 1.61 Å and 1 As at 1.84 Å", "spin_on_each_atom": {"HSE06": 0.215, "DD-PBE0": 0.217, "r²SCAN": 0.218, "PBEsol": 0.212}, "spin_in_its_sphere_in_HSE06": {"s": 0.016, "p": 0.178}, "isotropic_a_MHz": {"HSE06": -135, "DD-PBE0": -146, "r²SCAN": -144, "PBEsol": -122}, "core's_part_of_a_in_HSE06_MHz": 28.9, "axial_b_MHz": {"HSE06": -36.8, "DD-PBE0": -37.6, "r²SCAN": -37.4, "PBEsol": -34.6}, "principal_values_in_HSE06_MHz": [-209, -98.6, -98.2], "axis_of_b_in_HSE06": "0.17 0.38 0.91", "quadrupole_coupling_eQVzz/h_MHz": {"HSE06": -5.78, "DD-PBE0": -5.96, "r²SCAN": -5.58, "PBEsol": -5.36}, "η_in_HSE06": 0.66}, {"nucleus": "¹⁷O", "count": 1, "place_Å": "-1.80 -1.65 1.48", "from_the_nearest_atom_with_the_most_spin_Å": 1.75, "neighbours": "1 Si at 1.61 Å and 1 As at 1.75 Å", "spin_on_each_atom": {"HSE06": 0.041, "DD-PBE0": 0.038, "r²SCAN": 0.041, "PBEsol": 0.047}, "spin_in_its_sphere_in_HSE06": {"s": 0.003, "p": 0.032}, "isotropic_a_MHz": {"HSE06": -29.7, "DD-PBE0": -27.8, "r²SCAN": -32.9, "PBEsol": -34.2}, "core's_part_of_a_in_HSE06_MHz": 5.11, "axial_b_MHz": {"HSE06": -7.43, "DD-PBE0": -7.17, "r²SCAN": -7.49, "PBEsol": -7.85}, "principal_values_in_HSE06_MHz": [-44.6, -22.4, -22.2], "axis_of_b_in_HSE06": "-0.16 0.98 -0.12", "quadrupole_coupling_eQVzz/h_MHz": {"HSE06": -7.56, "DD-PBE0": -7.73, "r²SCAN": -7.37, "PBEsol": -7.15}, "η_in_HSE06": 0.36}, {"nucleus": "¹⁷O", "count": 1, "place_Å": "0.29 -0.46 0.43", "from_the_nearest_atom_with_the_most_spin_Å": 1.69, "neighbours": "1 As at 1.69 Å and 1 Al at 1.75 Å", "spin_on_each_atom": {"HSE06": 0.059, "DD-PBE0": 0.056, "r²SCAN": 0.059, "PBEsol": 0.067}, "spin_in_its_sphere_in_HSE06": {"s": 0.002, "p": 0.05}, "isotropic_a_MHz": {"HSE06": -16.4, "DD-PBE0": -15.9, "r²SCAN": -20.5, "PBEsol": -18.9}, "core's_part_of_a_in_HSE06_MHz": 8.55, "axial_b_MHz": {"HSE06": -11.7, "DD-PBE0": -11.4, "r²SCAN": -11.7, "PBEsol": -12.0}, "principal_values_in_HSE06_MHz": [-39.8, -4.86, -4.61], "axis_of_b_in_HSE06": "0.74 -0.67 -0.06", "quadrupole_coupling_eQVzz/h_MHz": {"HSE06": -7.89, "DD-PBE0": -8.11, "r²SCAN": -7.67, "PBEsol": -7.37}, "η_in_HSE06": 0.28}, {"nucleus": "¹⁷O", "count": 1, "place_Å": "-3.84 -1.27 -2.20", "from_the_nearest_atom_with_the_most_spin_Å": 4.19, "neighbours": "2 Si at 1.62 Å", "spin_on_each_atom": {"HSE06": 0.013, "DD-PBE0": 0.011, "r²SCAN": 0.015, "PBEsol": 0.017}, "spin_in_its_sphere_in_HSE06": {"s": 0.001, "p": 0.011}, "isotropic_a_MHz": {"HSE06": -3.85, "DD-PBE0": -3.8, "r²SCAN": -4.94, "PBEsol": -4.24}, "core's_part_of_a_in_HSE06_MHz": 1.86, "axial_b_MHz": {"HSE06": -2.45, "DD-PBE0": -2.23, "r²SCAN": -2.77, "PBEsol": -2.88}, "principal_values_in_HSE06_MHz": [-8.74, -1.44, -1.36], "axis_of_b_in_HSE06": "0.79 0.47 0.40", "quadrupole_coupling_eQVzz/h_MHz": {"HSE06": -4.94, "DD-PBE0": -5.04, "r²SCAN": -4.7, "PBEsol": -4.67}, "η_in_HSE06": 0.32}, {"nucleus": "²⁹Si", "count": 1, "place_Å": "-3.70 -0.13 -1.06", "from_the_nearest_atom_with_the_most_spin_Å": 3.12, "neighbours": "4 O at 1.61 to 1.62 Å", "spin_on_each_atom": {"HSE06": 0.004, "DD-PBE0": 0.003, "r²SCAN": 0.004, "PBEsol": 0.006}, "spin_in_its_sphere_in_HSE06": {"p": 0.001, "d": 0.003}, "isotropic_a_MHz": {"HSE06": 3.34, "DD-PBE0": 5.09, "r²SCAN": 3.86, "PBEsol": 0.84}, "axial_b_MHz": {"HSE06": -1.63, "DD-PBE0": -1.6, "r²SCAN": -1.61, "PBEsol": -1.63}, "principal_values_in_HSE06_MHz": [5.23, 4.71, 0.09], "axis_of_b_in_HSE06": "0.95 -0.11 -0.30"}], "agreement_between_methods": {"about": "Each is against HSE06. The overlap is 1 − Σ|s − s′|/Σ(|s| + |s′|) over all atoms, and is 1 where their spins are the same. The counts and the mean are over the shells above that have a principal value of 5 MHz or more in HSE06, and the mean is of the changes' sizes, in the principal value whose axis lies nearest to that of HSE06's largest.", "DD-PBE0": {"overlap_of_the_atoms'_spins": 0.98, "shells_with_the_same_sign_of_a": "7 of 7", "same_strongest_shell": true, "mean_change_in_the_largest_principal_value_percent": 9}, "r²SCAN": {"overlap_of_the_atoms'_spins": 0.99, "shells_with_the_same_sign_of_a": "7 of 7", "same_strongest_shell": true, "mean_change_in_the_largest_principal_value_percent": 9}, "PBEsol": {"overlap_of_the_atoms'_spins": 0.96, "shells_with_the_same_sign_of_a": "7 of 7", "same_strongest_shell": true, "mean_change_in_the_largest_principal_value_percent": 15}}, "host_crystal": {"space_group": "P3_221", "primitive_cell_Å": ["4.9192 0.0000 0.0000", "-2.4596 4.2602 0.0000", "0.0000 0.0000 5.4160"], "supercell_matrix": [[-2, 1, 0], [-2, -3, 0], [2, 1, 2]], "nearest_image_Å": 13}, "run_times": ["a rough start in PBEsol or PBEsol+U, an HSE06 relaxation, and the couplings in HSE06 and then in the three other methods, in VASP (144 atoms): 4,597 s on 16 vCPUs (AMD EPYC)."]}